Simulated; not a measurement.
{"formula": "La3Y2Co2", "space_group": "C2/m", "property": "electric field gradients and quadrupole couplings", "method": {"name": "r²SCAN", "program": "dft", "known_error": "In our tests on 74 crystals, none a known magnet or with a U, 83 quadrupole couplings lay typically 10% from the measured ones, but small ones can be far off, and in four salts with nearly degenerate d orbitals Fe's Mössbauer splittings were mostly 1.6 to 3 times too large."}, "notes": ["The gradients are for atoms at rest. Vzz is the tensor's principal value of largest size. A coupling is the size of eQVzz/h, for the isotope's tabulated quadrupole moment Q (Stone, IAEA, INDC(NDS)-0833, 2021). A site's number counts its element's sites in the structure's order.", "The gradients are those of the magnetic state, whose order, uneven filling of the orbitals or slight distortion can give a site a gradient or an asymmetry that the structure's symmetry forbids. Where it makes a site's atoms differ, the largest is given. An NQR line leaves out the hyperfine field of that order, which would split it.", "The remaining notes are on the crystal's structure and ground state.", "r²SCAN puts the magnetic metals Cr, Fe and Co too low in energy beside many of their compounds, so one that has been made can seem unstable, most of all where that element is among its competing phases."], "caution": "Some of these results are doubtful; see the notes after them.", "values": {"sites": {"La1": {"Vzz_1e21_V_per_m2": 8.25, "asymmetry": 0.36, "isotope": "139La", "quadrupole_coupling_size_MHz": 41.1, "highest_NQR_line_MHz": 8.7}, "La2": {"Vzz_1e21_V_per_m2": 5.48, "asymmetry": 0.2, "isotope": "139La", "quadrupole_coupling_size_MHz": 27.3, "highest_NQR_line_MHz": 5.83}, "Y": {"Vzz_1e21_V_per_m2": 6.06, "asymmetry": 0.4}, "Co": {"Vzz_1e21_V_per_m2": 3.19, "asymmetry": 0.56, "Vzz_axis": "along b", "isotope": "59Co", "quadrupole_coupling_size_MHz": 32.4, "highest_NQR_line_MHz": 6.71}}}, "structure": {"cell": {"a": 12.532, "b": 3.76, "c": 9.398, "beta": 117.16}, "sites": [["La", "2a", 0, 0, 0], ["La", "4i", 0.1125, 0, 0.4317], ["Y", "4i", 0.3258, 0, 0.1829], ["Co", "4i", 0.3169, 0, 0.7528]], "relaxed_in": "r²SCAN", "starting_structure": "a calculated one from the Alexandria database"}, "ground_state": {"method": "r²SCAN", "program": "dft", "energy_above_hull_meV_per_atom": 83, "magnetic_order": "antiferromagnetic"}, "notes_on_the_results": {"notes": ["By Löwdin's projections, Co's d orbitals hold 7.83 electrons, and dxy + dx²−y² − (dxz + dyz)/2 − dz² is +0.06, with z along the axis of Vzz. These counts move charge from anions to cations, so they compare only between sites with like neighbours, and to about 0.03 electron. A positive imbalance makes Vzz more positive, but uneven p orbitals, which aren't counted, often outweigh it.", "At La1, La2 and Y, a coarser mesh of k-points may change the gradient by up to a quarter, or by 0.04 × 10²¹ V/m² where it is small.", "The remaining notes are on the crystal's structure and ground state.", "Only some starts reach its moments, and DFT often gives such a metal moments that the real one lacks, so this one's may not be real."]}, "run_times": {"this_property": ["r²SCAN single point with electric field gradients, 2 runs (7 atoms, spin-polarised): 3.6 min (960 k-points) and 8.2 min (2,100 k-points) on 16 vCPUs (AMD EPYC).", "r²SCAN single point (7 atoms, 480 k-points, spin-polarised): 2.5 min on 16 vCPUs (AMD EPYC).", "Together these used 3.8 vCPU-hours."]}}